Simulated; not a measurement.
{"material": "amorphous SiO₂/largely crystalline HfO₂ with an oxide layer of Pm, at 10.9×10¹⁴ cations/cm²", "family": "thinner and thicker dipole layers between amorphous silica and largely crystalline hafnia", "design": {"dopant": "Pm", "codopant": null, "share": 50, "cations": 12}, "added_cations_1e14_per_cm2": {"Pm": 10.88}, "method": "Learned potentials made this structure. NEP89 quenched the two films, and PET-MAD relaxed them, and then, with every mass set to 25 u, melted the middle of the stack at 5000 K, held it at 3200 K for 4.5 ps, cooled it to 1400 K in 9 ps and then to 100 K, and relaxed it. r²SCAN in our DFT code at 500 eV (PAW, Γ point, dipole correction) then relaxed it for up to 12 steps, towards 0.12 eV/Å. Atoms tagged 0 stayed where the potentials put them, and those tagged 2 moved as one body. The undoped stacks' and crystalline oxides' values were calculated beforehand in our DFT code, with the same PAW files. A threshold shift is the vacuum step of a blank, which is the same stack with a layer of HfO₂, less this stack's. The learned potential is poor for open 4f shells, so it melted La in place of Pm, and only the DFT relaxation tells the two apart. There Pm is trivalent, with its 4f electrons held in the core, so their levels are left out of the gap. The blank's layer has as many cations as this one. What HSE06 adds to the blank is taken from a blank with eight. No cell was tested for whether bonds still join the silica to the hafnia.", "check_against_measurements": "At this dose the method failed its check. With La, Al and Y, mean shifts from the blank were 0.37 V off, where predicting no shift gives 0.29, though the three came out in the measured order. From the stack with no layer, which wasn't the check's zero, they were 0.20 V off. The measured values were interpolated or scaled from other doses, and the other elements and quantities are unchecked at this one. No measured shift was compared for Pm.", "limits": "There is no silicon channel, gate metal or fixed charge, and the layer was put at the interface by hand. The potentials have no explicit long-range electrostatics. PET-MAD's energies favour large dipoles more than r²SCAN's do, so it probably exaggerates differences between layers. The slab's free faces can set its gap. The melt's height is fixed by an assumed volume for each oxide, which the added thickness mostly repeats.", "note": "This is one small glass. Its step scatters from glass to glass by 0.6 to 1.2 V, depending on the layer, so only the mean of many is a prediction. A state's shares are as our DFT code divides it among the atoms, and another division would give other shares.", "caution": "Some of these results are doubtful; see the notes after them.", "zero_of_the_shifts": "The blank only adds HfO₂ to HfO₂, which should shift nothing, yet its vacuum step lies 0.41 ± 0.05 V from that of the stack with no layer, for an unknown cause. So the zero of these shifts is unsure by about that much, and those from the blank were mostly more negative than the measured ones.", "threshold_shift_of_all_cells_V": {"mean": -0.833, "standard_error": 0.078, "cells": 128, "mean_from_the_stack_with_no_layer": -0.423}, "r2SCAN": {"vacuum_step_hafnia_less_silica_eV": -0.527, "slab_gap_eV": 4.069, "highest_filled_state_shares": {"Si": 0.0, "O": 0.95, "Hf": 0.05, "Pm": 0.0}, "lowest_empty_state_shares": {"Si": 0.06, "O": 0.59, "Hf": 0.04, "Pm": 0.31}, "threshold_shift_V": -1.057, "largest_force_left_eV_per_angstrom": 1.069, "dopants": {"Pm": {"effective_coordination_number": 5.72, "oxygen_bond_angstrom": 2.378, "share_of_its_oxygens_on_Si": 0.68, "share_of_its_oxygens_on_Hf": 0.3}}, "Si_O_Si_bridges": 36, "oxygens_on_one_Si": 24, "O_O_bonds": 0}, "structure_from_the_learned_potentials": {"cell_angstrom": [10.5, 10.5, 31.0], "elements": "Si Si O O O O O Si O O Si O O O Si O O O Si O O Si Si O O O O Si O O O O Si O Si O Si O Si O O O O O Si O Si Si Si O O Si Si O O O O O O Si O O O O O Si O Si Si O Si O O O O Hf O Hf Hf Hf O O O O O O Hf Hf Hf O O O Hf Hf Hf O O O O O Hf O O O O Hf Hf O O Hf O Hf O O O Hf Hf O O O Hf Hf O O Hf O Hf Hf O Hf O Hf O O O O O O O O O O O O O O O Pm O O Pm Pm Pm O Pm O O O O Pm O Pm Pm O O O Pm Pm Pm O O O O Pm", "tags": "000111010100000011001001000110110001111011011111100000000101101100010110222122122112112112122112112122221111222212121212121111222122111111112222111111111111111111111111111111", "positions_angstrom": [[7.484, 8.54, 6.275], [7.099, 0.85, 6.264], [1.597, 6.34, 5.933], [5.27, 10.258, 11.717], [4.811, 6.746, 10.993], [8.775, 9.649, 11.979], [4.735, 9.194, 8.942], [1.454, 7.863, 11.05], [6.748, 2.186, 5.397], [0.456, 0.423, 10.886], [2.865, 2.581, 6.4], [6.34, 3.605, 7.508], [8.898, 7.745, 6.322], [1.711, 3.65, 5.963], [1.023, 4.974, 6.574], [5.766, 0.5, 7.163], [6.332, 2.96, 15.56], [3.567, 4.274, 16.052], [5.43, 6.338, 6.039], [4.28, 2.982, 5.76], [6.556, 2.1, 11.646], [6.027, 9.98, 8.414], [9.657, 0.68, 8.094], [9.96, 4.965, 10.234], [5.428, 6.012, 7.654], [2.886, 7.628, 7.89], [1.308, 4.886, 8.176], [4.97, 5.174, 10.829], [1.56, 6.347, 10.458], [9.919, 5.189, 6.382], [6.59, 0.398, 9.607], [7.993, 7.285, 14.436], [6.574, 5.019, 8.291], [10.076, 2.051, 8.888], [5.82, 3.424, 5.967], [1.832, 2.622, 10.338], [5.727, 1.026, 10.835], [9.586, 9.146, 16.166], [7.158, 1.674, 16.242], [6.456, 7.503, 5.609], [4.271, 1.67, 10.266], [8.734, 1.694, 15.81], [7.07, 8.876, 7.823], [1.704, 8.248, 12.577], [2.554, 5.507, 15.466], [6.349, 4.84, 9.867], [8.624, 6.198, 13.404], [1.912, 1.522, 14.693], [9.744, 9.774, 10.711], [3.097, 2.569, 8.0], [2.08, 8.963, 5.804], [1.762, 10.338, 6.634], [2.645, 7.499, 6.285], [8.332, 1.097, 7.284], [2.472, 10.2, 8.078], [7.482, 9.965, 5.463], [10.321, 6.966, 8.333], [2.609, 8.789, 10.314], [4.007, 6.961, 5.596], [0.469, 5.768, 9.304], [10.04, 2.746, 11.583], [2.395, 1.121, 5.879], [9.235, 10.082, 9.202], [3.81, 4.283, 10.046], [0.201, 0.15, 6.963], [9.241, 6.435, 7.212], [7.943, 5.784, 7.903], [0.312, 2.002, 10.398], [3.154, 8.936, 8.812], [8.796, 4.608, 13.826], [3.287, 2.802, 9.596], [5.884, 4.93, 5.311], [5.63, 4.087, 23.673], [5.632, 7.587, 23.666], [8.157, 0.594, 23.867], [0.176, 7.724, 21.608], [8.154, 7.592, 23.864], [4.373, 0.587, 25.25], [5.785, 0.732, 21.569], [9.623, 4.089, 25.262], [2.903, 7.584, 23.857], [5.768, 5.989, 18.47], [4.485, 2.396, 21.614], [0.382, 0.6, 23.668], [1.643, 3.911, 20.141], [1.166, 5.828, 21.929], [4.374, 4.085, 25.255], [8.296, 2.493, 19.656], [2.765, 9.215, 19.956], [5.663, 2.339, 25.63], [9.179, 4.496, 20.34], [0.379, 4.087, 23.679], [9.623, 7.59, 25.251], [7.664, 5.963, 19.765], [0.176, 3.9, 21.524], [3.224, 2.333, 25.684], [1.777, 2.761, 13.67], [9.594, 2.153, 21.25], [0.415, 9.342, 25.613], [7.113, 0.723, 20.046], [1.791, 9.338, 24.146], [0.381, 7.586, 23.668], [2.907, 0.59, 23.859], [3.224, 9.335, 25.671], [8.369, 5.611, 17.725], [0.228, 0.486, 21.418], [5.766, 4.106, 21.623], [6.95, 2.394, 22.066], [8.473, 5.845, 25.683], [9.626, 0.591, 25.253], [5.634, 0.597, 23.671], [1.787, 2.337, 24.158], [9.015, 7.257, 20.675], [5.663, 9.338, 25.617], [1.585, 0.563, 19.81], [7.039, 5.84, 24.155], [2.958, 2.021, 20.473], [8.155, 4.09, 23.876], [1.014, 5.003, 15.883], [3.225, 5.84, 25.681], [4.174, 7.164, 17.907], [7.042, 9.342, 24.154], [1.53, 2.204, 22.013], [9.841, 2.706, 18.248], [8.062, 9.316, 20.448], [4.061, 0.138, 20.606], [4.372, 7.584, 25.245], [1.787, 5.834, 24.158], [8.476, 9.341, 25.682], [2.642, 5.922, 20.363], [0.414, 5.842, 25.629], [7.039, 2.341, 24.16], [1.626, 9.354, 21.915], [9.53, 10.498, 19.576], [3.909, 7.539, 19.991], [4.071, 4.983, 21.208], [6.936, 5.724, 21.756], [1.337, 7.653, 19.973], [9.539, 9.431, 21.908], [4.414, 8.878, 13.764], [8.475, 2.34, 25.689], [5.663, 5.839, 25.622], [0.415, 2.337, 25.632], [2.904, 4.086, 23.873], [1.465, 1.763, 16.231], [3.554, 1.22, 14.54], [5.356, 4.482, 12.228], [5.334, 3.838, 17.813], [7.235, 2.275, 17.792], [7.326, 8.044, 19.104], [7.966, 3.881, 11.49], [9.112, 4.059, 16.222], [1.679, 3.623, 17.765], [2.995, 5.515, 18.452], [3.067, 10.178, 12.48], [3.219, 9.097, 18.004], [1.277, 0.108, 14.192], [6.761, 9.474, 21.975], [7.683, 6.227, 12.097], [10.118, 8.913, 13.929], [2.78, 5.34, 13.856], [7.698, 7.823, 16.818], [4.307, 9.793, 15.892], [3.034, 6.885, 16.145], [10.172, 6.639, 13.166], [5.476, 8.014, 16.615], [10.281, 0.423, 17.387], [0.898, 4.654, 12.555], [6.079, 8.087, 12.409], [0.009, 8.355, 10.582], [6.743, 3.88, 19.785], [3.571, 2.555, 18.661], [6.418, 0.262, 16.114], [4.446, 3.417, 14.013]]}, "structure_after_r2SCAN": {"cell_angstrom": [10.5, 10.5, 31.0], "elements": "Si Si O O O O O Si O O Si O O O Si O O O Si O O Si Si O O O O Si O O O O Si O Si O Si O Si O O O O O Si O Si Si Si O O Si Si O O O O O O Si O O O O O Si O Si Si O Si O O O O Hf O Hf Hf Hf O O O O O O Hf Hf Hf O O O Hf Hf Hf O O O O O Hf O O O O Hf Hf O O Hf O Hf O O O Hf Hf O O O Hf Hf O O Hf O Hf Hf O Hf O Hf O O O O O O O O O O O O O O O Pm O O Pm Pm Pm O Pm O O O O Pm O Pm Pm O O O Pm Pm Pm O O O O Pm", "tags": "000111010100000011001001000110110001111011011111100000000101101100010110222122122112112112122112112122221111222212121212121111222122111111112222111111111111111111111111111111", "positions_angstrom": [[7.484, 8.54, 6.275], [7.099, 0.85, 6.264], [1.597, 6.34, 5.933], [5.264, 10.117, 11.53], [4.99, 6.762, 11.059], [8.647, 9.514, 11.827], [4.735, 9.194, 8.942], [1.533, 7.739, 11.036], [6.748, 2.186, 5.397], [0.36, 0.414, 10.859], [2.865, 2.581, 6.4], [6.34, 3.605, 7.508], [8.898, 7.745, 6.322], [1.711, 3.65, 5.963], [1.023, 4.974, 6.574], [5.766, 0.5, 7.163], [6.288, 2.117, 15.195], [3.94, 3.929, 15.485], [5.43, 6.338, 6.039], [4.28, 2.982, 5.76], [6.45, 2.01, 11.682], [6.027, 9.98, 8.414], [9.657, 0.68, 8.094], [9.953, 4.883, 10.189], [5.428, 6.012, 7.654], [2.886, 7.628, 7.89], [1.308, 4.886, 8.176], [5.089, 5.187, 10.906], [1.567, 6.264, 10.38], [9.919, 5.189, 6.382], [6.63, 0.427, 9.569], [8.14, 7.368, 14.059], [6.574, 5.019, 8.291], [10.076, 2.051, 8.888], [5.82, 3.424, 5.967], [1.812, 2.671, 10.311], [5.683, 0.956, 10.792], [9.963, 8.843, 15.772], [7.665, 1.488, 15.892], [6.456, 7.503, 5.609], [4.292, 1.677, 10.201], [9.142, 1.662, 15.241], [7.07, 8.876, 7.823], [1.85, 7.823, 12.582], [2.933, 5.168, 14.93], [6.405, 4.777, 9.862], [8.701, 6.04, 13.272], [2.082, 1.226, 14.249], [9.734, 9.726, 10.656], [3.097, 2.569, 8.0], [2.08, 8.963, 5.804], [1.762, 10.338, 6.634], [2.645, 7.499, 6.285], [8.332, 1.097, 7.284], [2.472, 10.2, 8.078], [7.482, 9.965, 5.463], [10.321, 6.966, 8.333], [2.614, 8.738, 10.32], [4.007, 6.961, 5.596], [0.429, 5.723, 9.279], [10.037, 2.749, 11.59], [2.395, 1.121, 5.879], [9.279, 9.981, 9.125], [3.857, 4.278, 10.163], [0.201, 0.15, 6.963], [9.241, 6.435, 7.212], [7.943, 5.784, 7.903], [0.3, 1.992, 10.402], [3.154, 8.936, 8.812], [8.492, 4.512, 13.859], [3.304, 2.825, 9.602], [5.884, 4.93, 5.311], [6.329, 3.93, 23.046], [6.331, 7.431, 23.039], [8.857, 0.437, 23.24], [0.891, 7.568, 21.0], [8.854, 7.435, 23.237], [5.072, 0.43, 24.623], [6.488, 0.602, 20.912], [10.322, 3.933, 24.635], [3.602, 7.427, 23.23], [6.319, 5.872, 17.2], [5.168, 2.276, 20.929], [1.082, 0.443, 23.042], [2.304, 3.712, 19.521], [1.803, 5.649, 21.284], [5.074, 3.928, 24.628], [8.807, 2.501, 19.206], [3.426, 9.049, 19.284], [6.362, 2.182, 25.003], [9.777, 4.343, 19.877], [1.078, 3.931, 23.052], [10.323, 7.434, 24.624], [8.364, 5.848, 19.27], [0.861, 3.704, 20.934], [3.923, 2.176, 25.058], [2.09, 2.506, 13.264], [10.267, 1.967, 20.607], [1.114, 9.185, 24.986], [7.84, 0.599, 19.401], [2.491, 9.181, 23.519], [1.08, 7.429, 23.041], [3.606, 0.434, 23.232], [3.924, 9.178, 25.044], [9.047, 5.586, 17.334], [0.878, 0.294, 20.794], [6.318, 4.052, 21.023], [7.643, 2.317, 21.347], [9.173, 5.689, 25.056], [10.326, 0.434, 24.626], [6.333, 0.441, 23.044], [2.487, 2.181, 23.532], [9.722, 7.116, 20.077], [6.362, 9.182, 24.99], [2.259, 0.387, 19.227], [7.739, 5.683, 23.528], [3.619, 1.798, 19.844], [8.854, 3.934, 23.249], [1.424, 4.68, 15.473], [3.924, 5.683, 25.054], [4.642, 7.027, 17.089], [7.741, 9.185, 23.527], [2.216, 2.035, 21.397], [10.367, 2.57, 17.773], [8.757, 9.103, 19.877], [4.77, -0.047, 19.967], [5.071, 7.428, 24.618], [2.486, 5.678, 23.531], [9.175, 9.184, 25.055], [3.283, 5.744, 19.681], [1.113, 5.685, 25.002], [7.738, 2.184, 23.534], [2.311, 9.18, 21.278], [10.292, 10.125, 18.978], [4.546, 7.347, 19.173], [4.657, 5.044, 20.804], [7.604, 5.576, 21.267], [2.031, 7.452, 19.354], [10.209, 9.254, 21.36], [5.163, 8.842, 13.82], [9.175, 2.183, 25.062], [6.362, 5.682, 24.995], [1.114, 2.18, 25.005], [3.603, 3.93, 23.246], [1.696, 1.532, 15.797], [3.698, 0.788, 14.202], [5.604, 4.432, 12.222], [5.767, 3.731, 17.141], [7.788, 2.473, 17.22], [7.764, 7.783, 18.736], [7.957, 3.82, 11.514], [9.667, 3.937, 15.933], [2.26, 3.298, 17.235], [3.699, 5.16, 17.836], [3.449, 9.482, 12.712], [3.725, 9.076, 17.328], [1.342, -0.131, 13.763], [7.462, 9.374, 21.37], [7.894, 6.118, 11.873], [10.31, 8.629, 13.625], [3.043, 5.008, 13.322], [8.028, 7.622, 16.456], [5.152, 10.152, 15.794], [3.448, 6.575, 15.503], [10.317, 6.239, 13.154], [5.937, 8.189, 16.168], [10.494, 0.269, 16.776], [1.138, 4.478, 12.236], [6.568, 8.14, 12.238], [0.057, 8.327, 10.783], [7.223, 3.956, 19.167], [4.182, 2.268, 17.993], [7.382, -0.021, 16.259], [4.612, 2.925, 13.515]]}, "notes_on_the_results": {"known_limit": "Where our DFT code holds a lanthanide's 4f shell in the core, it uses pslibrary's PAW files with an added f projector. That projector was set by agreement with VASP, so a repeat in VASP isn't wholly independent. "}, "run_times": ["melt and quench of 2 cells with the learned potential PET-MAD, 64 runs (174 atoms): 4,081 to 6,000 s each on 4 vCPUs (AMD EPYC).", "r²SCAN relaxation in our DFT code, 128 runs (174 atoms): 169 to 997 s each on 16 vCPUs (AMD EPYC, Intel Xeon).", "HSE06 single point in our DFT code, 4 runs (174 atoms): 548 to 1,548 s each on 16 vCPUs (AMD EPYC, Intel Xeon)."]}